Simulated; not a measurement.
{"formula": "Bi2Ge2O7", "space_group": "C2/m", "property": "lattice thermal conductivity", "of": {"temperature_K": 300}, "method": {"name": "harmonic phonons by finite displacements in r²SCAN", "program": "Our DFT code for the forces and phonopy 4.13 for the interpolation, with our own scripts for the force constants and sums", "known_error": "In our tests of r²SCAN, 11 of 136 crystals with a measured structure had an imaginary mode, and in 7 crystals whose lowest mode was at 20i to 73i cm⁻¹, VASP's lay within 9 cm⁻¹ of it."}, "notes": ["Wavevectors q are in the reciprocal axes of the conventional cell.", "The vibrations are calculated without spin–orbit coupling, which can shift them with such heavy atoms.", "The remaining notes are on the crystal's structure and ground state.", "With spin–orbit coupling a gap in r²SCAN is usually too narrow, so it needn't be nearer the real one than the gap without."], "caution": "Some of these results are doubtful; see the notes after them.", "values": {"conductivity_W_per_m_K": null}, "structure": {"cell": {"a": 7.324, "b": 9.102, "c": 4.935, "beta": 99.45}, "sites": [["Bi", "4g", 0, 0.2992, 0], ["Ge", "4i", 0.2296, 0, 0.4336], ["O", "2c", 0, 0, 0.5], ["O", "4i", 0.3816, 0, 0.7513], ["O", "8j", 0.2614, 0.1588, 0.2494]], "relaxed_in": "r²SCAN", "starting_structure": "a calculated one, made by putting other elements into a structure from the Materials Project or the Crystallography Open Database and relaxing it with the learned potential PET-OMat"}, "ground_state": {"method": "r²SCAN", "program": "our DFT code", "energy_above_hull_meV_per_atom": 48, "magnetic_order": "none"}, "notes_on_the_results": {"notes": ["No conductivity was calculated, since the Boltzmann equation needs every phonon to be real.", "There are imaginary modes at 5 of the 6 wavevectors that were calculated. The lowest calculated mode is 60i cm⁻¹ at q = (0, 0, 1/2). It has 65% of its kinetic energy on O, 17% on Ge and 17% on Bi. O moves furthest. So the crystal would distort at 0 K, unless zero-point motion prevents it. Heat can make such a structure stable, which harmonic phonons can't show.", "The remaining notes are on the crystal's structure and ground state.", "Learned potentials relaxed some other structures of this formula and put them higher, and DFT didn't calculate them, so one may still be lower.", "Without spin–orbit coupling, a wide gap in r²SCAN of an oxide of Bi is typically within about 10% of the measured edge of absorption."]}, "run_times": {"this_property": ["Our DFT code, r²SCAN single point, 23 runs (11 atoms, 96 k-points): 11 to 24 s each on 4 vCPUs (AMD EPYC), summing to 7.3 min.", "Our DFT code, r²SCAN single point, 67 runs (22 atoms, 48 k-points): 8 to 19 s each on 16 vCPUs (AMD EPYC), summing to 14 min.", "Our DFT code, r²SCAN DFPT permittivity and Born charges with their ground state (11 atoms, 96 k-points, further k-points of its own for the field's response): 16 s on 16 vCPUs (AMD EPYC).", "phonopy, phonon spectrum and thermal properties from given force constants (11 atoms): 8 s on 4 vCPUs (Intel Xeon).", "phonopy, phonon density of states from given force constants (11 atoms): 4 s on 4 vCPUs (Intel Xeon).", "Together these used 4.3 vCPU-hours."]}}